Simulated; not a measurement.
{"formula": "In2ThSnTe4", "space_group": "P2/m", "property": "refractive index and optical absorption", "method": {"name": "r²SCAN+rVV10 by independent particles, moved to HSE06's gap, without excitons, local fields, phonons or spin–orbit coupling", "program": "dft", "known_error": "In our tests on 54 crystals with direct gaps over 1.2 eV, it missed the refractive index measured below the gap by 3% on average, while Abbe numbers were about a quarter too high, and absorption near the edge was often only half the measured."}, "notes": ["If p, d or f levels of Te form a band edge, spin–orbit coupling mixes them, which can brighten a weak or forbidden transition, though not one that parity forbids, and can shrink the spread between polarisations.", "Coordinates of k are in the reciprocal axes of the conventional cell."], "caution": "The crystal's structure or ground state is in some doubt; see the notes after the results.", "structure": {"cell": {"a": 7.862, "b": 4.513, "c": 8.245, "beta": 107.96}, "sites": [["In", "1a", 0, 0, 0], ["In", "1e", 0.5, 0.5, 0], ["Th", "1f", 0, 0.5, 0.5], ["Sn", "1g", 0.5, 0, 0.5], ["Te", "2m", 0.2379, 0, 0.7283], ["Te", "2n", 0.2496, 0.5, 0.2717]], "relaxed_in": "r²SCAN+rVV10", "starting_structure": "a calculated one from the Alexandria database"}, "values": {"refractive_index_at_long_wavelengths": 3.91, "electronic_permittivity": 15.3, "refractive_index_at_589_nm": 4.64, "refractive_index_at_589_nm_by_polarisation": {"at 42° from c": 4.36, "along b": 4.51, "at 24° from a": 5.19}, "birefringence_at_long_wavelengths": 0.195, "birefringence_at_589_nm": 0.828, "abbe_number": null, "onset_of_direct_absorption_at_1_per_μm_eV": 1.2, "onset_above_band_gap_eV": 0.63, "onset_of_direct_absorption_at_10_per_μm_eV": 1.63, "direct_absorption_at_589_nm_per_μm": 33, "efficiency_of_an_ideal_solar_cell_0.5_μm_thick_by_direct_absorption_percent": 12.2}, "ground_state": {"method": "r²SCAN+rVV10", "program": "dft", "energy_above_hull_meV_per_atom": 94, "magnetic_order": "none"}, "notes_on_the_results": {"notes": ["Every transition is moved up by 0.15 eV, which makes the least direct gap 0.62 eV, as in HSE06. The band gap in HSE06 is 0.57 eV, and without phonons nothing is absorbed between the two.", "The transition across r²SCAN+rVV10's least direct gap, at the zone-boundary point k = (0.5, 0, −0.5), is weak: its Kane energy 2|p|²/m is 0.02 eV, as a mean over polarisations. The first transition at that point whose mean Kane energy is 1 eV or more lies 0.82 eV higher.", "Direct absorption that is under 1 per μm, but can still matter in a thick piece, begins at the least direct gap of 0.62 eV.", "Some polarisation reaches 1 per μm at 1.16 eV, and at 1.33 eV all of them do, a spread of 0.17 eV. The first polarisation lies at 35° from c and the last along b, 90° apart.", "Up to 8 eV, the mean ε₂, smoothed by 0.1 eV, has a peak of 25 at 3.0 eV.", "Light of 589 nm lies above the direct gap, so the index there is the real part of a complex one, which we haven't tested and which can change fast with the wavelength. The mean index doesn't rise from 656 nm to 486, where it is 5.06 and 4.45, so it has no Abbe number.", "Sunlight (AM1.5G) offers 63.5 mA/cm² above the band gap of 0.57 eV, of which a film 500 nm thick on a mirror, with no reflection at its front, absorbs 44.3. With only the radiative loss of a perfect absorber with that gap, a film's efficiency would be 12.2%.", "The onsets share the error of HSE06's gap. In our tests on 27 semiconductors to which it gave under 1 eV, HSE06 missed the measured gap by 0.2 eV on average.", "The remaining notes are on the crystal's structure and ground state.", "In r²SCAN+rVV10, a gap as narrow as this crystal's is often half the real one, or less."]}, "run_times": {"this_property": ["HSE06 single point with band energies (8 atoms, 54 k-points, bands at 6 k-points): 36 s on 16 vCPUs (Intel Xeon).", "r²SCAN+rVV10 single point with independent-particle optics (8 atoms, 120 k-points, 60-point k-mesh for the optics, 118 bands, k·p interpolation between the k-points): 2.0 min on 4 vCPUs (Intel Xeon).", "r²SCAN+rVV10 single point with independent-particle optics (8 atoms, 120 k-points, 1 k-point for the optics, 24 empty bands): 69 s on 4 vCPUs (Intel Xeon).", "Together these used 22 vCPU-minutes."]}}